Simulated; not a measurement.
{"step": "Si2H6* + I* → SiH3SiH2* + HI*", "covered_by": "I*, 7 in the cell, or 5.6 a nm²", "face": "tetragonal MoSi₂(112)", "about": "Part of a network of reactions for the thermal atomic layer deposition of MoSi2 on itself. The slab was cut from the crystal at rev-vdW-DF2's lattice (a = 3.215, c = 7.867 Å), and is 8.3 Å thick, with its lowest 57% of atoms held and Si outermost. In rev-vdW-DF2 it had the lowest surface energy of 19 endings of 9 low-index faces that aren't polar, each in its smallest cell, at chemical potentials midway between those of the film's equilibria with its two neighbouring solids. In rev-vdW-DF2's tests of this slab with Cl, CO and an adatom, a finer k-mesh than the energies' moved an energy of adsorption by up to 0.02 eV (1.8%), a wider cell (where the site was the same) by 0.03 eV (2.3%), and more held layers by 0.09 eV (7.4%), where the percentages are of those energies' mean size. Its outer atoms shift off their symmetric places, in patterns that lie within 0.02 eV a cell of one another. The film is taken to be this form of the crystal, though it may grow in another, or be amorphous.", "method": "Plane-wave PAW DFT in our DFT code. rev-vdW-DF2 made the structures and vibrations, from starts that learned potentials proposed, and r²SCAN+rVV10, optB88-vdW and RPBE are single points on those structures. optB88-vdW is close kin to rev-vdW-DF2, so their agreement shows little. RPBE has no dispersion, so it binds large fragments too weakly, to the slab and to each other. A star marks what is adsorbed. Energies are electronic, with no zero-point energy unless they say so. PET-MAD ran with D3 dispersion. The slab is Mo24Si60, with its lowest 48 atoms held, in a cell of 1.24 nm² by 27.5 Å, with a dipole correction. Its k-mesh is 2×2 shifted for structures and 3×3 for energies, which are extrapolated from a Gaussian smearing of 0.2 eV. Each energy had a search for lower electronic states. rev-vdW-DF2's also tested for a magnet, and the other methods have spin only where it found one. In a bond or a structure the slab's atoms are marked (s) and the layer's (l), and z is from the slab's highest atom under the layer alone. Atoms count as bonded within 1.22 times the sum of their covalent radii plus 0.1 Å, and hollows of different stacking aren't told apart. Wavenumbers are with the slab held still, so by the reduced mass the stretch of a bond to one of its atoms is too low, by up to about half where that atom is much the lighter. The layer is held still too, so the stretch of a heavy atom's bond to one of its light atoms can be several times too low. The layer's copies are spectators, and whatever the equation names is added to them. Every structure has that same count, which stay whole on the slab but are arranged anew, and its energy is taken against the layer alone, as its own search arranged it, which needn't be the lowest way. What is added can squeeze the spectators into the rest of a small cell, which can cost more than on a wide face at this coverage. Only a metal atom that is added, bare or in a complex, may bond to spectators, and not if one of its ligands is their like. Any other bond to one counts as another species, and so as another step. Whether such a layer would form, or last at a process's temperature, isn't tested here. Each reactant and product is at its lowest found, in a cell of its own with the whole layer. But Si2H6* was sought by landing the free molecule, so a lower form may lie behind a barrier. A path may pass through such a form, and the values still count from the given one.", "the_layer_alone_in_rev-vdW-DF2": {"copies_by_their_bonds": {"I to 1 Si": 6, "I to 1 Mo and 2 Si": 1}, "it_rebuilds_the_face": "It moves atoms of the slab by up to about 1.0 Å."}, "search": "The learned potential PET-MAD began 18 scans and 40 guesses with the bonds half made, tried tops in 112 further arrangements of the spectators, and refined the lowest. Another search began from a low pose of Si2H6* that DFT had relaxed. DFT tried only the lowest few paths, and a lower one may exist. Moves between sites, of the spectators too, are taken to be faster than the step.", "known_errors": ["Against 15 barriers of small molecules on Ru, Rh, Ir and NiAl, derived from measurements (three are those of functionals that match molecular beams, one of them RPBE), the mean absolute error was 0.41 eV (46% of the mean size) in rev-vdW-DF2, 0.50 (55%) in r²SCAN+rVV10, 0.35 (39%) in optB88-vdW and 0.16 (18%) in RPBE. On average rev-vdW-DF2 put the 7 from the gas 0.56 eV (77%) too low, the 5 splittings on the surface 0.29 eV (31%) too low and the 3 recombinations 0.28 eV (22%) too high. In rev-vdW-DF2, 29 differences between them of over 0.2 eV (0.87 on average) were 58% off, and 86% had the right sign. So rev-vdW-DF2 missed our pass mark (0.2 eV and 25%, with differences under 50% off and 85% right in sign). RPBE met it. Trends between faces are barely tested. No measured case had a halogen, a precursor or a large ligand, or was on Mo or a silicide.", "That check is of clean faces. Among spectators only two values were checked, water's binding among O on Ru and CO's barrier to burning among O on Rh (with 0.44 of a layer, against the measured 0.5), and the mean absolute error was 0.18 eV (20% of the mean size) in rev-vdW-DF2, 0.33 (37%) in r²SCAN+rVV10, 0.18 (21%) in optB88-vdW and 0.27 (30%) in RPBE. These are too few for a pass.", "A lower arrangement may exist. A fragment that is no step's reactant has seldom had such a start.", "Of 161 random states and tops on covered faces, a search twice as long from another seed found one lower by over 0.1 eV for 29 (18%), by 1.12 eV at most, and only a higher one for 25. It found one for 1 of the 2 that had none.", "In 14 random cases with no spin in the narrower cells, VASP's r²SCAN+rVV10 gave the saddles' heights over their two ends within 0.008 eV of this program's on average (1.0% of their mean size), and 0.04 eV at worst."], "outcome": "The top is a saddle that was converged on DFT's forces, with a negative curvature along its mode. DFT relaxations from its two sides gave the structures before and after it. Those could stop at 0.05 eV/Å, so either may be a shelf and no true minimum.", "top_above_the_reactants_eV": {"covered": {"rev-vdW-DF2": 1.32, "r²SCAN+rVV10": 1.37, "optB88-vdW": 1.52, "RPBE": 2.01, "range": "0.69 eV, 44% of their mean size (0.20 eV without RPBE)"}, "clean": {"rev-vdW-DF2": 1.07, "r²SCAN+rVV10": 1.12, "optB88-vdW": 1.16, "RPBE": 1.35}}, "top_above_the_products_eV": {"covered": {"rev-vdW-DF2": 0.84, "r²SCAN+rVV10": 0.97, "optB88-vdW": 0.95, "RPBE": 1.53, "range": "0.69 eV, 64% of their mean size (0.13 eV without RPBE)"}, "clean": {"rev-vdW-DF2": 0.44, "r²SCAN+rVV10": 0.46, "optB88-vdW": 0.49, "RPBE": 0.7}}, "reaction_energy_eV": {"clean": {"rev-vdW-DF2": 0.63, "r²SCAN+rVV10": 0.66, "optB88-vdW": 0.67, "RPBE": 0.65}}, "rise_of_the_top_from_the_clean_face_eV": {"rev-vdW-DF2": 1.31, "r²SCAN+rVV10": 1.29, "optB88-vdW": 1.41, "RPBE": 2.39, "range": "1.10 eV, 69% of their mean size (0.12 eV without RPBE)", "signs": "agree"}, "rates": {"about": "By transition-state theory, at kT/h over the highest in free energy of the top and the two sides, with no tunnelling, diffusion or count of equivalent paths. Where two fragments meet, a constant is per site, and is to be multiplied by both coverages. The adsorbate's atoms vibrate harmonically on a rigid slab, with imaginary modes and those under 50 cm⁻¹ raised to that, which understates the entropy of what is loosely bound. They leave out the layer's own vibrations and the entropy of its arrangements.", "°C": [200, 300, 400]}, "in_rev-vdW-DF2": {"apart": {"Si2H6*": "it lies clear of the slab", "I*": "I to 1 Mo and 1 Si", "HI*": "it lies clear of the slab", "SiH3SiH2*": "Si to 1 Si"}, "along_the_path": {"before": {"eV_against_the_top_on_the_structures_mesh": -0.82, "parting_Si5–H7_Å": 1.55, "forming_H7–I9_Å": 3.24, "bonded": "I to 1 Si"}, "top": {"eV_against_the_top_on_the_structures_mesh": 0.0, "parting_Si5–H7_Å": 1.98, "forming_H7–I9_Å": 1.89, "bonded": "Si to 1 Si; I to 1 Si"}, "after": {"eV_against_the_top_on_the_structures_mesh": -0.15, "parting_Si5–H7_Å": 2.74, "forming_H7–I9_Å": 1.65, "bonded": "Si to 1 Si"}}, "at_the_top": {"bonds_to_the_slab_Å": {"Si5–Si(s)": [2.48], "I9–Si(s)": [2.79]}, "own_bonds_Å": {"Si1–H2": 1.5, "Si1–H3": 1.49, "Si1–H4": 1.49, "Si1–Si5": 2.36, "Si5–H6": 1.51, "Si5–H8": 1.49, "H7–I9": 1.89}, "bader_charge_e": -0.09, "bader_charges_e": {"Si1": 1.99, "H2": -0.65, "H3": -0.64, "H4": -0.65, "Si5": 1.28, "H6": -0.6, "H7": -0.06, "H8": -0.64, "I9": -0.12}, "work_function_eV": {"the_layer_alone": 5.22, "with_it": 4.76}, "wavenumbers_cm-1": "441i 44 58 67 85 104 136 203 215 230 384 417 458 464 566 630 663 750 827 860 899 917 2053 2137 2152 2165 2171", "to_the_nearest_spectators_Å": ["Si1–I(l) 3.72", "I9–I(l) 3.91", "I9–I(l) 3.91"], "structure_Å": "Si1 0.00 0.00 3.98; H2 -1.02 -0.68 4.83; H3 1.26 0.13 4.77; H4 -0.51 1.35 3.60; Si5 0.42 -1.39 2.12; H6 1.83 -1.16 1.64; H7 -1.51 -1.12 1.78; H8 0.32 -2.80 2.59; I9 -3.30 -0.91 2.34; Si(s) -0.32 -1.19 -0.24; Si(s) -3.28 -0.74 -0.45; I(l) 2.72 1.88 2.27; I(l) -6.01 1.65 1.18; I(l) -2.01 -4.60 2.53"}}, "doubts": ["Some of these results are doubtful; see the notes after them."], "notes_on_the_results": {"doubts": ["Si2H6*, with the layer, moves an atom of the slab by about 0.99 Å, so it doesn't simply lie on the face as that was cut.", "I*, with the layer, moves an atom of the slab by about 0.89 Å, so it doesn't simply lie on the face as that was cut.", "HI*, with the layer, moves an atom of the slab by about 0.99 Å, so it doesn't simply lie on the face as that was cut.", "In rev-vdW-DF2 4 of 5 starts of HI* on the clean face didn't stay as they were. The lowest of those became H* + I*, 1.69 eV below the given state, which may be short-lived.", "SiH3SiH2*, with the layer, moves an atom of the slab by about 1.6 Å, so it doesn't simply lie on the face as that was cut.", "The top, with the layer, moves an atom of the slab by about 1.07 Å, so it doesn't simply lie on the face as that was cut."]}, "run_times": ["a search for a fragment's layers with the learned potential PET-MAD (102 atoms): 2,400 s on 16 vCPUs (AMD EPYC).", "anneals by molecular dynamics, and relaxations with a learned potential, and not DFT (91 atoms): 99 s on one shared H100.", "relaxations with a learned potential, and not DFT (91 atoms): 2 s on one shared H100.", "rev-vdW-DF2 relaxation of a slab in our DFT code, 5 runs (91 atoms): 82 to 177 s each on 16 vCPUs (AMD EPYC).", "rev-vdW-DF2 single point on a slab in our DFT code, with a search for lower electronic states, 4 runs (91 to 100 atoms): 32 to 467 s each on 16 vCPUs (AMD EPYC, Intel Xeon).", "a search for a fragment's poses with the learned potential PET-MAD (92 atoms): 175 s on 16 vCPUs (AMD EPYC).", "a search for a step's saddles with the learned potential PET-MAD, 3 runs (93 to 100 atoms): 1,556 to 4,145 s each on 16 vCPUs (AMD EPYC).", "a search for a fragment's poses among spectators with the learned potential PET-MAD (99 atoms): 629 s on 16 vCPUs (Intel Xeon).", "rev-vdW-DF2 search for a saddle and its ends in our DFT code, with the learned potential PET-MAD choosing the steps, 2 runs (100 atoms): 741 to 1,007 s each on 16 vCPUs (AMD EPYC, Intel Xeon).", "r²SCAN+rVV10 single point on a slab in our DFT code, with a search for lower electronic states, 2 runs (91 to 100 atoms): 152 to 426 s each on 16 vCPUs (AMD EPYC, Intel Xeon).", "optB88-vdW single point on a slab in our DFT code, with a search for lower electronic states, 2 runs (91 to 100 atoms): 70 to 93 s each on 16 vCPUs (AMD EPYC, Intel Xeon).", "RPBE single point on a slab in our DFT code, with a search for lower electronic states, 2 runs (91 to 100 atoms): 92 to 124 s each on 16 vCPUs (Intel Xeon).", "rev-vdW-DF2 force constants of an adsorbate by finite differences in our DFT code, 2 runs (100 atoms): 343 to 766 s each on 16 vCPUs (AMD EPYC, Intel Xeon)."]}